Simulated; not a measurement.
{"formula": "ZnGa2TeO6", "space_group": "C2/c", "property": "large polarons", "method": {"name": "r²SCAN, by Fröhlich's model and Feynman's solution of it, from the band masses, the Born charges and the vibrations at Γ", "program": "dft", "known_error": "In our tests on six simple semiconductors and halides, the electrons' coupling lay within 20% of the value that follows from measurements in five (listed by Devreese, arXiv:cond-mat/0004497) and was half of it in CuCl (whose measured phonon we took from memory), and holes, edges of d or f bands and compounds of Pb, Bi or Po weren't tested."}, "notes": ["Spin–orbit coupling is left out. Where an edge is made of the levels of Te, other than s levels, it can change that carrier's mass severalfold, and the other values change with the mass.", "Masses are in electron masses, at the polar phonons' energy from each band edge, and α is the Fröhlich coupling. The model leaves out short-range forces, which can trap a carrier whatever its α.", "Here k is in the reciprocal vectors of the cell that is given.", "The remaining notes are on the crystal's structure and ground state.", "The gap in r²SCAN is typically 20 to 30% too narrow, by our tests."], "structure": {"cell": {"a": 10.358, "b": 8.612, "c": 5.555, "beta": 103.03}, "sites": [["Zn", "4e", 0, 0.0953, 0.25], ["Ga", "8f", 0.211, 0.4021, 0.2617], ["Te", "4e", 0, 0.7188, 0.25], ["O", "8f", 0.1011, 0.1081, 0.6454], ["O", "8f", 0.1172, 0.235, 0.1015], ["O", "8f", 0.1638, 0.4317, 0.5545]], "relaxed_in": "r²SCAN", "starting_structure": "a calculated one from the Alexandria database"}, "values": {"electron_frohlich_coupling": 2.48, "electron_polaron_binding_meV": 160, "electron_polaron_mass_m_e": 1.5, "hole_frohlich_coupling": 4.85, "hole_polaron_binding_meV": 324, "hole_polaron_mass_m_e": null, "mean_longitudinal_polar_phonon_meV": 62}, "ground_state": {"method": "r²SCAN", "program": "dft", "energy_above_hull_meV_per_atom": 72, "magnetic_order": "none"}, "notes_on_the_results": {"notes": ["ε∞ is 4.32 and ε₀ is 15.1, and 1/ε∞ − 1/ε₀, as a mean over directions, is 0.164. The longitudinal polar modes that screen most lie between 32 and 95 meV. One mean stands for them only roughly.", "Electrons, at the zone-boundary point k = (1, 0, 0): the conductivity mass is 0.79, and α uses ⟨√m⟩² = 1.0. Summed over the polar modes, α is 2.48, and with a mean phonon of 62 meV the length √(ħ/2mω) is 7.8 Å. The polaron is bound by 160 meV, and its mass is 1.5. With the band's anisotropy, the coupling adds to the polaron's mass, to first order, as α = 3.18 would in a round band. By direction and band, the masses run from about 0.52 to 5.4 or more, so one mass stands for them only roughly.", "Holes, at a point near k = (0.75, 0.21, 0.18): the conductivity mass is 3.9, and α uses ⟨√m⟩² = 3.8. Summed over the polar modes, α is 4.85, and with a mean phonon of 62 meV the length √(ħ/2mω) is 4.0 Å. The polaron is bound by 324 meV, and its mass is 17. With the band's anisotropy, the coupling adds to the polaron's mass, to first order, as α = 5.62 would in a round band. By direction and band, the masses run from about 1.9 to 10 or more, so one mass stands for them only roughly. The polaron's mass counts as no value, since at so strong a coupling it rises steeply with any error in α, and the carrier may trap itself. At the zone-boundary point k = (1, 0, 0) the valence bands are within 0.03 eV of this edge, which a parabola with that conductivity mass wouldn't be, so the holes' values are rough.", "Each band within 0.12 eV of an edge is calculated out to 0.4 Å⁻¹ from it, and interpolated smoothly between the calculated directions. The conductivity mass is from the carriers' mean squared speed in those bands, by Boltzmann's weights. Their kT is set to two fifths of the phonons' energy, so that a parabolic band's current would be carried at that energy.", "For the coupling and the range of masses, a band is taken as a parabola in each direction, which understates α and the polaron's mass where it flattens further out. Where it doesn't reach the phonons' energy, the parabola is fitted where it comes nearest to that, and is rough. In the coupling, a split-off band counts by its Boltzmann factor at 300 K, or is left out if it's over 0.04 eV away and flat in some direction. A polaron's mass is the conductivity mass times the factor that Feynman's whole solution gives for the ellipsoid that best fits its band."]}, "run_times": {"this_property": ["r²SCAN DFPT Γ-point phonons, permittivity and Born charges with their ground state (20 atoms, 48 k-points, further k-points of its own for the field's response): 66 s on 16 vCPUs (Intel Xeon).", "r²SCAN single point with band energies, 2 runs (20 atoms, 48 k-points): 6 s (bands at 105 k-points) and 29 s (bands at 393 k-points) on 16 vCPUs.", "r²SCAN single point with band energies (20 atoms, 48 k-points, bands at 1 k-point): 17 s on 4 vCPUs (Intel Xeon).", "Together these used 28 vCPU-minutes."]}}